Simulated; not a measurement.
{"property": "capture of carriers at a defect's level", "host": "silicon", "formula": "Si", "space_group": "Fd-3m", "defect": "Al on a site of Si next to Pt on a site of Si", "symbol": "Al_Si–Pt_Si", "level": "(0/-1)", "series": ["Capture at the levels of Al_Si–Pt_Si in silicon", "Capture at the (0/-1) level of Al_Si in silicon, alone and with a neighbouring defect", "Capture at the (0/-1) level of Pt_Si in silicon, alone and with a neighbouring defect"], "method": "Every value is calculated by DFT, and not measured, in our plane-wave PAW DFT code. Each is under its method's name: the screened hybrid HSE06; DD-r²SCAN, which is r²SCAN with a share of 1/ε∞ = 0.089 of unscreened exact exchange; the middle-range hybrid HISS; or plain r²SCAN, whose gap is too narrow. The cell has 216 sites, on r²SCAN's lattice, with a shifted 2×2×2 k-mesh and smooth cutoffs centred on 330 eV (HSE06 and HISS) and 570 eV (DD-r²SCAN and r²SCAN). Each charge's start came from a search of many sites, shapes and spins in r²SCAN and HSE06, on an earlier build. HSE06 relaxed those starts. To find two states that a downhill path joins, one charge's structure is then given the other charge and relaxed. Each method relaxed both states at those spins, and followed each along the line through the minima, with closed shells kept unpolarised. Lower electronic states were searched for at both minima's structures, and not at the other points. The points take a looser SCF tolerance than the default, which moved a test's energy by under 0.2 meV. Where the carrier leaves its orbital on the defect, the difference of the two curves is extended as a straight line. Levels have Kumagai and Oba's correction (Phys. Rev. B 89, 195205), and count from that method's own band edges. Cross-sections follow Alkauskas, Yan and Van de Walle (Phys. Rev. B 90, 075202), on each method's anharmonic curves. All take HSE06's electron–phonon coupling with the bands within 26 meV of the edge, uncorrected for the cell's charge, and a point charge's Sommerfeld factor at HSE06's harmonic mean mass. That analysis is by our own code. There is no spin–orbit coupling, dispersion term, vibrational entropy or narrowing of the gap by vibrations.", "lab_check": {"result": "This kind missed most of the marks that were set before it was compared with measurements. Only its levels passed. The figures are HSE06's, mostly for Si, Ge and GaN, and no gate oxide or silicon nitride was checked.", "levels": "Passed in HSE06 and DD-r²SCAN, and missed in the other two. 55 of 57 were found, and missed by 0.13 eV on average (10% of the gap), and by up to 0.67. DD-r²SCAN's missed by 0.13, HISS's by 0.18 and r²SCAN's by 0.28. Differences within a host missed by 0.14 eV, which is 90% of their mean size, though those over 0.2 eV had the right sign in 93% of pairs. The only three in oxides (Ga₂O₃ and ZnO) were all about 0.4 eV too shallow (34 to 71% of their depth). HSE06's gaps of GaN and AlN are 8% too narrow, and the other hybrids' 5 to 16% too wide. Oxides' gaps may be further off.", "relaxation_energies": "Missed. 20 were too large by 0.17 eV on average (53% of the measured mean), as an offset and not a factor, and the other hybrids' were larger still. In GaN about 0.07 eV of that comes from how the measured ones are defined. Changes within a host were good to 28%, and those over 0.1 eV had the right sign in 96% of pairs. Ten phonon energies were 37% too low, largely as they leave out the ions beyond the cell.", "light": "Missed. All 16 energies were too low, by 0.45 eV on average (17%; DD-r²SCAN's missed by 12% and HISS's by 11%) and by up to 1.3 in ZnO, though changes over 0.2 eV within a host all had the right sign. Ten widths in GaN were within 11% on average, but their order was unreliable.", "cross_sections": "Missed badly. 30 of 44 got a value. The 16 that release under three times their relaxation energy were off by a median factor of 10, and by up to 10⁵. The other 14 were off by a median factor of about 6,000, and by up to 10¹⁰ or more, nearly all too low, as were all 7 at attractive centres.", "barriers": "Missed. The cross-sections' own had a value for only 11, which missed by 0.02 eV on average, or as much as their size. Of the 16 classical barriers on the curves, 8 were under 0.1 eV, and the rest were 0.12 to 2.3 eV. So a high barrier or a small cross-section here doesn't show that the real capture is slow."}, "known_error": "A random sample, of 69 levels of 25 defects, was repeated in HSE06 in a cell about twice as large, at one k-point. In gaps over 2 eV the levels moved by 0.3% of the gap on average, the relaxation energies by 1.5% of their mean and the barriers by 5% of theirs. In narrower gaps those were 1.3%, 7% and 27%, the last mostly in a few cases. Cross-sections typically moved under twofold, but at worst by over 10⁵ (in Ge). By the later, fuller set of those repeats, about one in nine distances between the minima, and one in seven Huang–Rhys factors, moved by 10% or more. Searching 26 crossings in all coordinates changed their barriers by about 20% of their mean, and lowered 5 by over 0.1 eV. In a small cell, VASP's HSE06 repeated 172 sums of the two relaxation energies to 0.3% of their mean in the wider gaps, and to 0.5% in the narrower. In one more it ended in another electronic state, and was 55% higher. A barrier that rests on an extended curve is rough. Searching 61 defects again, with three times the random moves, found a lower state at 7 of their 183 stable charges (4%).", "definitions": "Q is the mass-weighted distance along the straight line from the higher charge's minimum (x = 0) to the lower's (x = 1). A charge's relaxation energy is its energy at the other's structure above its own minimum. Its phonon energy is from the cell's curvature along Q about that minimum, and its Huang–Rhys factor counts the phonons in its relaxation. A barrier on the curves is the least classical energy at which the two states meet, with the carrier at its band's edge. Tunnelling or a crossing off the line can make a real activation energy far lower, and a repulsive centre's field adds to it. Marcus's is (released − λ)²/4λ, for the mean relaxation energy λ, where the two are within twofold. A capture is inverted if it releases more than the final charge's relaxation energy. Light's energies are vertical ones, between the level and that band's edge. They're given where they lie in the gap and both charges keep the carrier on the defect, and don't show that it glows. A width is at half height, for a Gaussian. It takes one vibration along the line for all those in the cell, and so is narrower than they would give wherever soft and stiff ones both take part. A cross-section is for direct capture by many phonons alone, into one final structure, and is the coefficient over √(3kT/m), with the density-of-states mass. It leaves out capture through excited or hydrogen-like states, other vibrations, Auger capture and light, so a real one can be far larger. The carrier is taken to be in its band, though many oxides trap holes by themselves. A host's atom between the sites, with an empty site beside it, has sometimes just swung aside by about 1 Å, with its bonds whole. A small v is a vacancy.", "notes_with_values_in_HSE06_unless_they_name_another_method": ["Some of these results are doubtful; see the notes after them."], "band_gap_eV": {"HSE06": 1.14, "DD-r²SCAN": 1.15, "HISS": 1.42, "r²SCAN": 0.77}, "level_above_valence_band_eV": {"HSE06": 0.63, "DD-r²SCAN": 0.65, "HISS": 0.77, "r²SCAN": 0.5}, "distance_between_the_minima_u½Å": {"HSE06": 2.58, "DD-r²SCAN": 2.49, "HISS": 2.65, "r²SCAN": 2.39}, "longest_move_of_an_atom_Å": {"HSE06": 0.14, "DD-r²SCAN": 0.13, "HISS": 0.14, "r²SCAN": 0.13}, "states": [{"charge": 0, "net_spin_μB": 1, "structure_in_HSE06": "One Al lies on a 4-fold site of Si, with 1 Pt at 2.44 Å and 3 Si at 2.44 to 2.45 Å. One Pt lies on a 4-fold site of Si, with 3 Si at 2.34 Å and 1 Al at 2.44 Å. Those two atoms are 2.44 Å apart.", "relaxation_energy_eV": {"HSE06": 0.15, "DD-r²SCAN": 0.15, "HISS": 0.18, "r²SCAN": 0.13}, "phonon_energy_meV": {"HSE06": 14, "DD-r²SCAN": 15, "HISS": 15, "r²SCAN": 14}, "Huang_Rhys_factor": {"HSE06": 11.0, "DD-r²SCAN": 9.7, "HISS": 12.0, "r²SCAN": 9.3}}, {"charge": -1, "net_spin_μB": 0, "structure_in_HSE06": "One Al lies on a 4-fold site of Si, with 1 Pt at 2.43 Å and 3 Si at 2.44 to 2.46 Å. One Pt lies 0.35 Å from a 4-fold site of Si, with 3 Si at 2.31 to 2.32 Å and 1 Al at 2.43 Å. Those two atoms are 2.43 Å apart.", "relaxation_energy_eV": {"HSE06": 0.17, "DD-r²SCAN": 0.16, "HISS": 0.19, "r²SCAN": 0.14}, "phonon_energy_meV": {"HSE06": 15, "DD-r²SCAN": 15, "HISS": 16, "r²SCAN": 15}, "Huang_Rhys_factor": {"HSE06": 11.0, "DD-r²SCAN": 11.0, "HISS": 12.0, "r²SCAN": 9.5}}], "electron_capture": {"reaction": "Al_Si–Pt_Si(0) + e⁻ → Al_Si–Pt_Si(-1)", "centre": "neutral", "energy_released_eV": {"HSE06": 0.51, "DD-r²SCAN": 0.5, "HISS": 0.65, "r²SCAN": 0.27}, "barrier_rests_on_an_extended_curve_in": "HSE06 and DD-r²SCAN", "barrier_on_the_curves_eV": {"HSE06": 0.17, "DD-r²SCAN": 0.17, "HISS": "not found, as too few points count", "r²SCAN": "not found, as too few points count"}, "Marcus's_barrier_eV": {"HSE06": 0.19, "DD-r²SCAN": 0.19, "HISS": 0.28, "r²SCAN": 0.04}, "emitted_light_eV": {"HSE06": 0.34, "DD-r²SCAN": 0.34, "HISS": 0.45, "r²SCAN": 0.13}, "its_width_at_0_K_eV": {"HSE06": 0.12, "DD-r²SCAN": 0.11, "HISS": 0.13, "r²SCAN": 0.1}, "absorbed_light_that_frees_the_carrier_eV": {"HSE06": 0.67, "DD-r²SCAN": 0.64, "HISS": 0.83, "r²SCAN": 0.4}, "doubts_on_the_cross_section": "In HSE06 the capture releases over three times its relaxation energy, where one vibration gives far too little, and other routes usually take over.", "direct_multiphonon_cross_section_at_300_K_cm²": {"HSE06": 6.8e-18, "DD-r²SCAN": 6.6e-18}, "its_range_among_the_hybrids_in_decades": 0.0, "in_HSE06": {"coupling_eV_per_u½Å": 0.004, "coupling_taken_at": "Al_Si–Pt_Si(-1)", "Sommerfeld_factor_at_300_K": 1.0, "coefficient_at_300_K_cm³_per_s": 1.4e-10, "cross_section_cm²": {"150 K": 2.1e-19, "450 K": 3e-17}, "its_activation_energy_near_300_K_eV": 0.11}}, "hole_capture": {"reaction": "Al_Si–Pt_Si(-1) + h⁺ → Al_Si–Pt_Si(0)", "centre": "attractive", "energy_released_eV": {"HSE06": 0.63, "DD-r²SCAN": 0.65, "HISS": 0.77, "r²SCAN": 0.5}, "barrier_rests_on_an_extended_curve_in": "HSE06, DD-r²SCAN and r²SCAN", "barrier_on_the_curves_eV": {"HSE06": "0.5 to 0.9, by where the extension begins", "DD-r²SCAN": "0.6 to 1.1, by where the extension begins", "HISS": "not found, as too few points count", "r²SCAN": "0.4 to 0.7, by where the extension begins"}, "Marcus's_barrier_eV": {"HSE06": 0.33, "DD-r²SCAN": 0.4, "HISS": 0.46, "r²SCAN": 0.25}, "emitted_light_eV": {"HSE06": 0.47, "DD-r²SCAN": 0.51, "HISS": 0.59, "r²SCAN": 0.37}, "its_width_at_0_K_eV": {"HSE06": 0.1, "DD-r²SCAN": 0.1, "HISS": 0.11, "r²SCAN": 0.09}, "absorbed_light_that_frees_the_carrier_eV": {"HSE06": 0.8, "DD-r²SCAN": 0.81, "HISS": 0.97, "r²SCAN": 0.64}, "no_cross_section": "The curves give none."}, "agreement_between_methods": {"the_level_lies": {"in the gap's upper half": "HSE06, DD-r²SCAN, HISS and r²SCAN"}, "the_electron's_capture_is": {"inverted": "HSE06, DD-r²SCAN, HISS and r²SCAN"}, "the_hole's_capture_is": {"inverted": "HSE06, DD-r²SCAN, HISS and r²SCAN"}, "range_of_λ_among_the_hybrids_as_percent_of_its_mean": 20}, "atoms_in_HSE06": {"orbital_that_takes_the_carrier": "By Löwdin's projections at x = 0.5 and one k-point, which can make like atoms differ, it has 23% on Si2 (mostly p), 19% on Si3 (mostly p) and 10% on Pt1 (mostly d), and 11% on the half of the atoms that is furthest from the defect.", "bonds_and_near_distances_that_change_most_Å_from_0_to_-1": ["Si7–Si3 2.329 → 2.295", "Si8–Si2 2.329 → 2.295", "Si2–Pt1 2.343 → 2.313", "Si3–Pt1 2.343 → 2.314", "Si10–Si7 2.346 → 2.320", "Si9–Si8 2.346 → 2.320"], "columns": "atom | place at x = 0, in Å from the defect's middle | move to x = 1, in Å | moments at x = 0 and 1, in μB", "nearest_atoms": ["Al1 | -0.75 -0.68 -0.68 | 0.06 0.07 0.07 | 0.03 0.00", "Pt1 | 0.75 0.68 0.68 | 0.14 0.01 0.01 | 0.21 0.00", "Si1 | -0.76 1.94 1.94 | 0.06 -0.06 -0.06 | 0.03 0.00", "Si2 | 1.89 -0.83 2.07 | -0.08 -0.04 0.06 | 0.13 0.00", "Si3 | 1.89 2.07 -0.83 | -0.08 0.06 -0.05 | 0.13 0.00", "Si4 | -2.17 0.69 -2.12 | 0.03 -0.01 0.02 | 0.03 0.00", "Si5 | -2.17 -2.12 0.69 | 0.03 0.02 -0.01 | 0.03 0.00", "Si6 | 0.63 -2.11 -2.11 | -0.01 0.02 0.02 | 0.00 0.00", "Si7 | 0.53 3.40 -2.18 | 0.00 0.06 -0.06 | 0.04 0.00", "Si8 | 0.53 -2.18 3.40 | 0.00 -0.06 0.06 | 0.04 0.00", "Si9 | 1.93 -3.50 4.74 | 0.00 -0.04 0.04 | 0.03 0.00", "Si10 | 1.93 4.74 -3.50 | 0.00 0.04 -0.04 | 0.03 0.00"]}, "curves_in_HSE06": {"columns": "x | Q in u½Å | the cell's energy in eV above its own minimum, of Al_Si–Pt_Si(0) | of Al_Si–Pt_Si(-1). Brackets mark a point that the curve leaves out, as one charge's electrons are changing their state there or before it, and a dash one that wasn't obtained.", "points": ["-4.07 | -10.49 | (2.127) | –", "-1.91 | -4.91 | (0.351) | (0.817)", "-0.95 | -2.44 | 0.147 | (0.606)", "0.00 | 0.00 | 0.000 | 0.170", "0.25 | 0.64 | 0.010 | 0.097", "0.50 | 1.29 | 0.040 | 0.043", "0.75 | 1.93 | 0.088 | 0.011", "1.00 | 2.58 | 0.155 | 0.000", "1.90 | 4.89 | 0.529 | 0.148", "2.79 | 7.19 | (1.112) | 0.614", "3.67 | 9.46 | (1.934) | 1.408", "4.58 | 11.82 | – | 2.597"]}, "host_crystal": {"primitive_cell_Å": ["0.0000 2.7221 -2.7221", "-2.7221 -2.7221 0.0000", "0.0000 2.7221 2.7221"], "supercell_matrix": [[-3, -6, -3], [-3, 0, 3], [-3, 0, -3]], "nearest_image_Å": 16.3, "means_over_directions_in_HSE06": {"optical_permittivity": 11.22, "static_permittivity": 11.2}, "masses_of_one_band_and_valley_in_HSE06": {"electron": {"density_of_states": 0.32, "harmonic_mean": 0.26}, "hole": {"density_of_states": 0.57, "harmonic_mean": 0.22}}}, "notes_on_the_results": {"notes_with_values_in_HSE06_unless_they_name_another_method": ["In the search for starts Al_Si–Pt_Si(-1) had another spin within 0.1 eV, so its spin is undecided."]}, "run_times": ["HSE06 relaxation and search for lower electronic states in our DFT code, 3 runs (216 atoms): 38 to 69 s each on one H100.", "HSE06 in our DFT code: both charges' relaxations, the points of both curves, and the searches for lower electronic states (216 atoms): 500 s on one H100.", "HSE06 relaxation of the perfect supercell, and band edges in the primitive cell, in our DFT code (216 atoms): 14 s on one H100.", "HSE06 electron–phonon couplings with the band edges in our DFT code (216 atoms): 288 s on one H100.", "DD-r²SCAN in our DFT code: both charges' relaxations, the points of both curves, and the searches for lower electronic states (216 atoms): 1,466 s on one H100.", "DD-r²SCAN relaxation of the perfect supercell, and band edges in the primitive cell, in our DFT code (216 atoms): 26 s on one H200.", "HISS in our DFT code: both charges' relaxations, the points of both curves, and the searches for lower electronic states (216 atoms): 481 s on one H100.", "HISS relaxation of the perfect supercell, and band edges in the primitive cell, in our DFT code (216 atoms): 37 s on one H200.", "r²SCAN in our DFT code: both charges' relaxations, the points of both curves, and the searches for lower electronic states (216 atoms): 5,764 s on 32 vCPUs (AMD EPYC 9755).", "r²SCAN relaxation of the perfect supercell, and band edges in the primitive cell, in our DFT code (216 atoms): 57 s on 32 vCPUs (AMD EPYC)."]}